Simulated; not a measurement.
{"formula": "Ba2SrPbSe4", "space_group": "P2/m", "property": "orbital make-up of the electronic states", "method": {"name": "r²SCAN+rVV10, with Löwdin's projections of the states", "program": "our DFT code", "known_error": "In our tests on 61 crystals, our DFT code and VASP agreed within 0.05 eV on a centre and 1 point on a share nine times in ten, but another choice of orbitals often changes a share by 10 to 60% of itself, and typically moves a centre by 0.1 eV, or by 0.3 for an early metal's d and 0.7 for a metal's p."}, "notes": ["Our DFT code projects the states on free atoms' orbitals, made orthogonal by Löwdin's method, and our own script averages over energy, so counts and shares are approximate.", "A shell's centre is the mean energy of the middle 80% of its filled states, over all its element's atoms, and its marks are the means around their 10% and 90% points. Its count includes its share of the bonds, so a formally empty shell has one too.", "Energies are from the valence-band top, and states are counted down to −17 eV. A shell may have gaps between its marks, so its centre is a mean and needn't be a level. Weight in a distant band can pull a mark far out, and the centre too.", "The shares of the highest filled and the lowest empty state are means over any states that are degenerate with them. Those within 0.3 eV can differ, since a flatter band nearby can outweigh that state.", "The rest of the states lies in shells that aren't named, such as most elements' outer s, or in no orbital, as between the atoms. Most metals' empty p shells aren't projected on, so their neighbours' counts and shares take in part of that weight.", "The empty d shells of Ba and Sr are projected on for the shares, and not for the counts.", "The d shells of Ba and Sr are wide enough to take in part of the neighbours' states, so their weight in the filled states can be too high.", "These states are calculated without spin–orbit coupling, which would split Ba 5p, Pb 6p and Se 4p.", "The remaining notes are on the crystal's structure and ground state.", "The gap in r²SCAN+rVV10 is typically 20 to 30% too narrow, by our tests.", "With spin–orbit coupling a gap in r²SCAN+rVV10 is usually too narrow, so it needn't be nearer the real one than the gap without."], "structure": {"cell": {"a": 7.825, "b": 4.528, "c": 7.853, "beta": 109.47}, "sites": [["Ba", "1a", 0, 0, 0], ["Ba", "1f", 0, 0.5, 0.5], ["Sr", "1e", 0.5, 0.5, 0], ["Pb", "1g", 0.5, 0, 0.5], ["Se", "2m", 0.264, 0, 0.7549], ["Se", "2n", 0.2637, 0.5, 0.2542]], "relaxed_in": "r²SCAN+rVV10", "starting_structure": "a calculated one from the Alexandria database"}, "values": {"filled_shells": {"Ba 5p": {"electrons_per_atom": 6.0, "centre_eV": -12.17, "lower_mark_eV": -12.8, "upper_mark_eV": -11.0}, "Pb 6s": {"electrons_per_atom": 2.0, "centre_eV": -6.69, "lower_mark_eV": -8.2, "upper_mark_eV": -1.4}, "Pb 6p": {"electrons_per_atom": 1.6, "centre_eV": null, "lower_mark_eV": null, "upper_mark_eV": -1.5}, "Se 4p": {"electrons_per_atom": 5.3, "centre_eV": -1.24, "lower_mark_eV": -2.4, "upper_mark_eV": -0.5}}, "shares_within_0.3_eV_of_the_valence_band_top_percent": {"Se 4p": 70, "Pb 6s": 14, "Ba 5d": 9, "Sr 4d": 3, "the rest": 3}, "shares_within_0.3_eV_of_the_conduction_band_bottom_percent": {"Ba 5d": 63, "Sr 4d": 21, "Se 4p": 5, "Pb 6p": 4, "the rest": 6}, "shares_of_the_highest_filled_state_percent": {"Se 4p": 73, "Pb 6s": 16, "Ba 5d": 8, "the rest": 2}, "shares_of_the_lowest_empty_state_percent": {"Ba 5d": 68, "Sr 4d": 26, "Se 4p": 2, "the rest": 4}}, "ground_state": {"method": "r²SCAN+rVV10", "program": "our DFT code", "energy_above_hull_meV_per_atom": 18, "magnetic_order": "none"}, "notes_on_the_results": {"notes": ["Part of Pb 6p lies far down, among the s bands, which pull its lower mark down to −10.6 eV, and can pull its centre too, which comes out at −2.79 eV, so neither is given as a value.", "The highest energy at which Ba 5p holds most of the states is −11.97 eV, and the next band begins 0.05 eV above that."]}, "run_times": {"this_property": ["Our DFT code, r²SCAN+rVV10 single point with density of states, 2 runs (8 atoms, 96 k-points, 768-point k-mesh for the density of states): 58 to 67 s each on 16 vCPUs (Intel Xeon).", "Of these, the runs added for the analysis of the shells (methods run: r²SCAN+rVV10) used 18 vCPU-minutes.", "Of these, the runs added for the analysis of the band edges (methods run: r²SCAN+rVV10) used 15 vCPU-minutes.", "A calculation may also rest on runs that weren't added for it."]}}